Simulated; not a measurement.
{"fragment": "AlH(CH3)", "formula": "AlCH4", "covered_by": "Cl*, 10 in the cell, or 8.6 a nm²", "face": "Al₃Sc(111)", "about": "Part of a network of reactions for the thermal atomic layer deposition of Al3Sc on itself. The slab was cut from the crystal at rev-vdW-DF2's lattice (a = 4.094 Å), and is 7.3 Å thick, with its lowest 50% of atoms held and Al and Sc outermost. In rev-vdW-DF2 it had the lowest surface energy of 9 endings of 5 low-index faces that aren't polar, each in its smallest cell, at chemical potentials midway between those of the film's equilibria with its two neighbouring solids. In rev-vdW-DF2's tests of this slab with Cl, CO and an adatom, a finer k-mesh than the energies' moved an energy of adsorption by up to 0.03 eV (2.3%), a wider cell (where the site was the same) by 0.04 eV (2.8%), and more held layers by 0.11 eV (7.6%), where the percentages are of those energies' mean size.", "method": "Plane-wave PAW DFT in our DFT code. rev-vdW-DF2 made the structures and vibrations, from starts that learned potentials proposed, and r²SCAN+rVV10, optB88-vdW and RPBE are single points on those structures. optB88-vdW is close kin to rev-vdW-DF2, so their agreement shows little. RPBE has no dispersion, so it binds large fragments too weakly, to the slab and to each other. A star marks what is adsorbed. Energies are electronic, with no zero-point energy unless they say so. PET-MAD ran with D3 dispersion. The slab is Al48Sc16, with its lowest 32 atoms held, in a cell of 1.16 nm² by 25 Å, with a dipole correction. Its k-mesh is 2×2 shifted for structures and 3×3 shifted for energies, which are extrapolated from a Gaussian smearing of 0.2 eV. Each energy had a search for lower electronic states. rev-vdW-DF2's also tested for a magnet, and the other methods have spin only where it found one. In a bond or a structure the slab's atoms are marked (s) and the layer's (l), and z is from the slab's highest atom under the layer alone. Atoms count as bonded within 1.22 times the sum of their covalent radii plus 0.1 Å, and hollows of different stacking aren't told apart. Wavenumbers are with the slab held still, so by the reduced mass the stretch of a bond to one of its atoms is too low, by up to about half where that atom is much the lighter. The layer is held still too, so the stretch of a heavy atom's bond to one of its light atoms can be several times too low. The layer's copies are spectators, and whatever the equation names is added to them. Every structure has that same count, which stay whole on the slab but are arranged anew, and its energy is taken against the layer alone, as its own search arranged it, which needn't be the lowest way. What is added can squeeze the spectators into the rest of a small cell, which can cost more than on a wide face at this coverage. Only a metal atom that is added, bare or in a complex, may bond to spectators, and not if one of its ligands is their like. Any other bond to one counts as another species, and so as another step. Whether such a layer would form, or last at a process's temperature, isn't tested here.", "the_layer_alone_in_rev-vdW-DF2": {"copies_by_their_bonds": {"Cl to 1 Al and 1 Sc": 10}}, "known_errors": ["Against 9 binding energies of H, O and small molecules on Ru, Rh and Ir, derived from measurements, the mean absolute error was 0.33 eV (29% of the mean size) in rev-vdW-DF2, 0.49 (43%) in r²SCAN+rVV10, 0.33 (29%) in optB88-vdW and 0.29 (25%) in RPBE. In rev-vdW-DF2, all of them were too strong. RPBE's error is mostly that of NH₃ and two alkanes, which it binds too weakly or not at all. In rev-vdW-DF2, 7 differences between them of over 0.2 eV (0.61 on average) were 25% off, and 100% had the right sign. So rev-vdW-DF2 missed our pass mark (0.2 eV and 25%, with differences under 50% off and 85% right in sign). Trends between faces are barely tested. No measured case had a halogen, a precursor or a large ligand, or was on Mo or a compound.", "In all 26 whole reactions that were checked against tabulated enthalpies (of metal halides, carbonyls and RuO₄), all four methods put the way from the gaseous precursor to the film too far uphill, by a mean 1.6 to 1.9 eV a molecule (47% to 57% of the mean size). Their spread doesn't show this error, and how it's shared among the steps is unknown.", "That check is of clean faces. Among spectators only two values were checked, water's binding among O on Ru and CO's barrier to burning among O on Rh (with 0.44 of a layer, against the measured 0.5), and the mean absolute error was 0.18 eV (20% of the mean size) in rev-vdW-DF2, 0.33 (37%) in r²SCAN+rVV10, 0.18 (21%) in optB88-vdW and 0.27 (30%) in RPBE. These are too few for a pass.", "A lower arrangement may exist. A fragment that is no step's reactant has seldom had such a start.", "Of 161 random states and tops on covered faces, a search twice as long from another seed found one lower by over 0.1 eV for 29 (18%), by 1.12 eV at most, and only a higher one for 25. It found one for 1 of the 2 that had none.", "In 14 random cases with no spin in the narrower cells, VASP's r²SCAN+rVV10 gave the saddles' heights over their two ends within 0.008 eV of this program's on average (1.0% of their mean size), and 0.04 eV at worst."], "search": "The learned potential PET-MAD relaxed 64 starts, and then 48 changes to the lowest. Some were set aside, as a spectator rose out of contact with the slab (4 starts); it broke up (3 starts). Another learned potential relaxed the lowest again. DFT relaxed 5 of the proposed structures.", "reaction": "Al(solid) + CH4(g) → AlH(CH3)*", "its_energy_eV": {"covered": {"rev-vdW-DF2": -0.04, "r²SCAN+rVV10": 0.0, "optB88-vdW": -0.28, "RPBE": 0.36, "range": "0.64 eV, 376% of their mean size (0.28 eV without RPBE)", "signs": "differ, but only by RPBE's"}, "clean": {"rev-vdW-DF2": -0.32, "r²SCAN+rVV10": -0.3, "optB88-vdW": -0.45, "RPBE": 0.06}}, "rise_from_the_clean_face_eV": {"rev-vdW-DF2": 0.29, "r²SCAN+rVV10": 0.3, "optB88-vdW": 0.17, "RPBE": 0.3, "range": "0.13 eV, 49% of their mean size (0.13 eV without RPBE)", "signs": "agree"}, "in_rev-vdW-DF2": {"bonded": "Al to 1 Sc; H to 1 Al and 1 Sc; Al to a spectator's Cl (×2)", "bonded_on_the_clean_face": "Al to 2 Al and 1 Sc; H to 1 Sc", "bonds_to_the_slab_Å": {"Al1–Sc(s)": [3.32], "H6–Al(s)": [1.84], "H6–Sc(s)": [2.17]}, "own_bonds_Å": {"Al1–C2": 1.94, "C2–H3": 1.1, "C2–H4": 1.1, "C2–H5": 1.1, "Al1–H6": 1.78}, "bader_charge_e": 0.8, "bader_charges_e": {"Al1": 2.29, "C2": -0.73, "H3": 0.02, "H4": 0.01, "H5": 0.03, "H6": -0.82}, "work_function_eV": {"the_layer_alone": 5.17, "with_it": 4.94}, "wavenumbers_cm-1": "113 119 127 197 239 343 482 655 672 687 898 1181 1390 1395 1403 2944 3020 3042", "to_the_nearest_spectators_Å": ["Al1–Cl(l) 2.16", "Al1–Cl(l) 2.23", "H5–Cl(l) 3.00"], "structure_Å": "Al1 0.00 0.00 2.84; C2 -0.38 1.33 4.20; H3 0.46 2.03 4.33; H4 -0.54 0.80 5.16; H5 -1.29 1.90 3.96; H6 -0.15 0.42 1.12; Sc(s) -1.28 -1.01 -0.05; Al(s) -0.03 1.47 -0.39; Cl(l) 1.84 -1.14 2.85; Cl(l) -1.68 -1.43 2.52; Cl(l) -3.39 2.21 1.84"}, "notes": ["AlH(CH3)* is bound differently on the clean face (Al to 2 Al and 1 Sc; H to 1 Sc), so the two faces' values are of unlike states."], "doubts": ["Some of these results are doubtful; see the notes after them."], "notes_on_the_results": {"doubts": ["In rev-vdW-DF2 1 of 5 starts of AlH(CH3)* didn't stay as they were. The lowest of those bonded to a spectator, or changed or pushed off one, 0.12 eV above the given state.", "In rev-vdW-DF2 1 of 5 starts of AlH(CH3)* on the clean face didn't stay as they were. The lowest of those became Al(CH3)* + H*, 0.14 eV above the given state, which may be short-lived."]}, "run_times": ["a search for a fragment's layers with the learned potential PET-MAD (80 atoms): 886 s on 16 vCPUs (AMD EPYC).", "anneals by molecular dynamics, and relaxations with a learned potential, and not DFT (74 atoms): 28 s on one shared H100.", "relaxations with a learned potential, and not DFT, 2 runs (74 to 80 atoms): 1 s each on one shared H100.", "rev-vdW-DF2 relaxation of a slab in our DFT code, 9 runs (74 to 80 atoms): 23 to 210 s each on 16 vCPUs (AMD EPYC).", "rev-vdW-DF2 single point on a slab in our DFT code, with a search for lower electronic states, 5 runs (74 to 80 atoms): 25 to 230 s each on 16 vCPUs (AMD EPYC).", "a search for a fragment's poses with the learned potential PET-MAD (70 atoms): 200 s on 16 vCPUs (AMD EPYC).", "a search for a fragment's poses among spectators with the learned potential PET-MAD (80 atoms): 298 s on 16 vCPUs (AMD EPYC).", "r²SCAN+rVV10 single point on a slab in our DFT code, with a search for lower electronic states, 2 runs (74 to 80 atoms): 120 to 299 s each on 16 vCPUs (Intel Xeon).", "optB88-vdW single point on a slab in our DFT code, with a search for lower electronic states, 2 runs (74 to 80 atoms): 51 s each on 16 vCPUs (Intel Xeon).", "RPBE single point on a slab in our DFT code, with a search for lower electronic states, 2 runs (74 to 80 atoms): 18 to 36 s each on 16 vCPUs (AMD EPYC, Intel Xeon).", "rev-vdW-DF2 force constants of an adsorbate by finite differences in our DFT code (80 atoms): 301 s on 16 vCPUs (AMD EPYC)."]}